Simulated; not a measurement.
{"formula": "Na3AgCl4", "space_group": "I4/mmm", "property": "relaxed structure and formation energy", "method": {"name": "r²SCAN", "program": "dft", "known_error": "On oxides and halides in our tests, it missed measured formation enthalpies by 0.07 eV per atom and volumes by 1% on average. Its competing phases and elements may have used any of our builds. Put on one zero, their energies agreed within 0.13 meV per atom in nine of ten, but about one magnetic run in fifty ended in another state."}, "notes": ["A learned potential took the relaxation's first steps, and DFT finished it. No distortion of lower symmetry was looked for, except any that an order of spins or orbitals brings, so the crystal may be unstable against one.", "The hull is built from a list of measured and predicted phases of these elements, in the same method. Most of those were relaxed by a learned potential and then loosely by DFT, which in a few left the potential's cell as it was.", "In our tests the cohesive energies of 22 transition metals missed by 0.4 eV per atom on average, and a compound carries its elements' errors in proportion.", "A label such as Na1 counts that element's sites, in the structure's order.", "The formation energy is relative to bcc Na, fcc Ag and Cl₂ molecules.", "Our list of phases has no other structure of this formula, so none was compared.", "r²SCAN puts Cu's and Ag's filled d levels too high, so such a compound's gap is typically 1 to 2 eV too narrow, and can close."], "values": {"formation_energy_eV_per_atom": -1.733, "energy_above_hull_meV_per_atom": 1, "cohesive_energy_eV_per_atom": 3.14, "band_gap_eV": 2.75, "gap_is_direct": false, "least_direct_gap_eV": 4.11, "density_g_per_cm3": 3.03, "volume_Å3_per_atom": 21.83, "magnetic_order": "none", "dimensions_of_bonding": 3, "is_polar": false, "nearest_neighbours_Å": {"Ag–Cl": 2.79, "Na–Cl": 2.79}, "neighbours": {"Na1": "6 Cl (4 at 2.79 and 2 at 2.81 Å) [NaCl₆ octahedron]", "Na2": "6 Cl (4 at 2.79 and 2 at 2.80 Å) [NaCl₆ octahedron]", "Ag": "6 Cl at 2.79 Å [AgCl₆ octahedron]", "Cl1": "4 Na (2 at 2.79 and 2 at 2.80 Å) and 2 Ag at 2.79 Å", "Cl2": "1 Ag at 2.79 Å and 5 Na (4 at 2.79 and 1 at 2.81 Å)"}, "shortest_distances_of_other_pairs_Å": {"Na–Na": 3.95, "Na–Ag": 3.95}, "lowest_mixture_of_other_formulas": [{"formula": "NaCl", "space_group": "Fm-3m", "share_of_atoms": 0.75, "formation_energy_eV_per_atom": -2.098, "structure_is_from": "the Materials Project"}, {"formula": "AgCl", "space_group": "Fm-3m", "share_of_atoms": 0.25, "formation_energy_eV_per_atom": -0.642, "structure_is_from": "the Materials Project"}], "energy_above_that_mixture_meV_per_atom": 1}, "structure": {"cell": {"a": 5.588, "c": 11.186}, "sites": [["Na", "2a", 0, 0, 0], ["Na", "4d", 0, 0.5, 0.25], ["Ag", "2b", 0, 0, 0.5], ["Cl", "4c", 0, 0.5, 0], ["Cl", "4e", 0, 0, 0.2509]], "relaxed_in": "r²SCAN", "before_relaxation": {"source": "a calculated one from the Alexandria database", "space_group": "I4/mmm", "cell": {"a": 5.662, "c": 11.323}, "sites": [["Na", "2a", 0, 0, 0], ["Na", "4d", 0, 0.5, 0.25], ["Ag", "2b", 0, 0, 0.5], ["Cl", "4c", 0, 0.5, 0], ["Cl", "4e", 0, 0, 0.2515]]}}, "notes_on_the_results": {"notes": ["Through its 6 Cl, Na1 shares edges with 8 Na and 4 Ag, and corners with 4 Na (Na–Cl–Na 180°) and 2 Ag. Through its 6 Cl, Na2 shares edges with 8 Na and 4 Ag, and corners with 6 Na (Na–Cl–Na 180°). Through its 6 Cl, Ag shares edges with 12 Na, and corners with 2 Na and 4 Ag (Ag–Cl–Ag 180°).", "The relaxed crystal is itself among the listed phases, one from Alexandria.", "No moments survive from a start with parallel spins.", "The band gap is indirect, from the zone-boundary point k = (0.5, 0.5, 0.5) to Γ. The least direct gap lies at Γ. Here k is in the reciprocal axes of the conventional cell."]}, "run_times": {"relaxation_and_ground_state": ["The learned potential PET-MAD, first guess at the structure, which DFT may not use (8 atoms): 16 s on 4 vCPUs (AMD EPYC).", "r²SCAN single point, 2 runs (8 atoms): 10 s (245 k-points) and 13 s (75 k-points, spin-polarised) on 4 vCPUs (Intel Xeon).", "r²SCAN relaxation (8 atoms, 75 k-points, 4 steps): 10 s on 4 vCPUs (Intel Xeon).", "r²SCAN single point with band energies, 2 runs (8 atoms, 75 k-points): 12 s (bands at 12 k-points) and 16 s (bands at 39 k-points) on 4 vCPUs (Intel Xeon).", "Together these used 5.1 vCPU-minutes."]}}